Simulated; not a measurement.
{"formula": "AgAlTeSe", "space_group": "I2_12_12_1", "property": "lattice thermal conductivity", "of": {"temperature_K": 600}, "method": {"name": "the phonons' Boltzmann equation with three-phonon, four-phonon and isotope scattering, and wave-like tunnelling between branches, on forces from r²SCAN+rVV10", "program": "The DFT code, phono3py 4.13 and FourPhonon 1.3, with our own scripts for the force constants", "known_error": "In our tests near 300 K, some in PBEsol, crystals that were too anharmonic for this method or had imaginary modes came out at 0.3 to 4 times the measured value."}, "notes": ["Te and Se are ordered here on sites with like surroundings, over which a real sample may mix them at random. The conductivity is the ordered model's. Scattering by disorder is left out, so the disordered alloy's may be several times lower, above all where it mixes unlike masses.", "Wavevectors q are in the reciprocal axes of the conventional cell.", "The values leave out spin–orbit coupling.", "The remaining notes are on the crystal's structure and ground state.", "r²SCAN+rVV10 puts Cu's and Ag's filled d levels too high, so such a compound's gap is typically 0.6 to 1.1 eV too narrow, and can close.", "With spin–orbit coupling a gap in r²SCAN+rVV10 is usually too narrow, so it needn't be nearer the real one than the gap without."], "caution": "Some of these results are doubtful; see the notes after them.", "values": {"conductivity_W_per_m_K": null}, "structure": {"cell": {"a": 6.078, "b": 6.281, "c": 11.382}, "sites": [["Ag", "4c", 0, 0.25, 0.1107], ["Al", "4c", 0, 0.25, 0.6164], ["Te", "4a", 0.7328, 0, 0.25], ["Se", "4b", 0.25, 0.9593, 0]], "relaxed_in": "r²SCAN+rVV10", "starting_structure": "a calculated one, made by putting other elements into a structure from the Materials Project or the Crystallography Open Database and relaxing it with the learned potential PET-OMat"}, "ground_state": {"method": "r²SCAN+rVV10", "program": "dft", "energy_above_hull_meV_per_atom": 27, "magnetic_order": "none"}, "notes_on_the_results": {"notes": ["The conductivity isn't settled, since in displacements as large as thermal motion's at 600 K the cubic forces are 31.0% of the harmonic ones, and we trust force constants of the lattice at rest only up to 30%. The fitted force constants give no imaginary phonon.", "Its phonons' widths are on average 12.0% of their frequencies, where we trust this perturbation theory only up to 8%. Without four-phonon scattering, whose calculated rates are unsure once they are so high, the mean width would be 7.5%. The solution itself came to 0.38 W/(m K), as a mean over directions. That and the figures below may be far off, and count as no values. In our tests, crystals that were too anharmonic mostly came out at 0.4 to 0.9 times their measured conductivities, but CuI at 4 times. The force constants were fitted to the forces in 178 randomly displaced supercells, with Born charges found by perturbation theory with r²SCAN.", "By direction, the solution came to 0.39 W/(m K) along a, 0.38 along b and 0.35 along c.", "The heat capacity is 1.50 MJ/(m³ K). In displacements as large as classical thermal motion's, the cubic forces are 31% of the harmonic ones. The strongest bonds set that figure, which says little of a loosely held atom. Over all the modes, most of which carry little heat, the phonons' widths are on average 12.0% of their frequencies, and would be 7.5% without four-phonon scattering. Four-phonon collisions make 45% of the scattering of those that carry the heat.", "Half of the heat is carried by phonons below 34 cm⁻¹, and nine tenths below 130, in a spectrum that reaches 370 and whose widest gap runs from 183 to 300. Half is carried by free paths of over 2.0 nm, in modes that hold 1.7% of the heat capacity. Half is carried by phonons that are faster than 1.3 km/s, and half by those that live longer than 1.7 ps. These medians follow whichever modes still carry the heat, so more scattering can raise them.", "By frequency, in steps of 50 cm⁻¹ from zero, the shares of the heat are 69, 17, 6, 1, 0, 0 and 6%, with 1% above 350. By branch, counted from the lowest at each wavevector, the first 6 carry 21, 20, 10, 7, 11 and 4%, and the other 18 together 26%.", "These are the 8 modes with the largest shares of the heat on this mesh of 1,210 wavevectors, each with its number of equivalent wavevectors, its frequency, speed and lifetime, and their joint share: branch 2 at q = (1/11, 0, 0), ×2, 10 cm⁻¹, 1.9 km/s, 32 ps, 3.1%; branch 2 at q = (0, 1/11, 0), ×2, 9 cm⁻¹, 2.0 km/s, 29 ps, 2.9%; branch 1 at q = (0, 1/11, 1/5), ×4, 10 cm⁻¹, 1.3 km/s, 26 ps, 2.4%; branch 1 at q = (1/11, 1/11, 1/5), ×8, 13 cm⁻¹, 1.3 km/s, 16 ps, 2.4%; branch 1 at q = (1/11, 0, 1/5), ×4, 10 cm⁻¹, 1.4 km/s, 24 ps, 2.2%; branch 1 at q = (1/11, 1/11, 0), ×4, 10 cm⁻¹, 1.4 km/s, 23 ps, 2.2%; branch 5 at q = (1/11, 1/11, 1/5), ×8, 36 cm⁻¹, 2.9 km/s, 2.4 ps, 1.7%; branch 2 at q = (1/11, 1/11, 1/5), ×8, 14 cm⁻¹, 1.5 km/s, 7.2 ps, 1.4%. The modes nearest Γ also stand for the longer waves that the mesh misses, so their shares, and those of the lowest frequencies, depend on the mesh. The four-phonon rates are sampled at random, so the lifetime and share of a mode that is scattered mostly that way can be far off.", "It would be 61% higher without four-phonon scattering, the same with one isotope of each element, and 1% lower by relaxation times, which treat every collision as resisting the flow. Tunnelling between modes gives 46% of it, or 0.17 W/(m K), which is left out of the shares of the heat above. Our own correction for the longest sound waves, which phono3py's mesh samples poorly, gives 6% of the conductivity. In grains of 100 nm, whose walls scatter every phonon, it is 0.36 W/(m K), or 95% as much. Of the heat in those grains, tunnelling aside, half is carried below 36 cm⁻¹ and nine tenths below 135, and the lowest three branches carry 47%. With the bulk crystal's tunnelling, the conductivity within such a grain is 0.37 W/(m K) along a, 0.37 along b and 0.33 along c. Tunnelling isn't calculated again for the mean values without four-phonon scattering, with one isotope of each element and in grains, but is held at 0.17 W/(m K).", "By the fitted force constants, the lowest optical mode at Γ is 20 cm⁻¹, with 62% of its kinetic energy on Ag, 24% on Te and 12% on Se; and the lowest mode of the waves that double the cell, at the zone-boundary point q = (0, 0, 1), is 21 cm⁻¹, with 66% of its kinetic energy on Ag, 17% on Se and 17% on Te. Under 40 cm⁻¹ the fit can be off by tens of cm⁻¹, and can hide a weak instability.", "At 600 K its phonons are strongly damped. Heat then also shifts their frequencies, which is left out, and can change the value by a third or more.", "A separate calculation of its harmonic spectrum, by frozen waves, found no imaginary mode at its own wavevectors."]}, "run_times": {"this_property": ["Drawing of randomly displaced supercells: 1 s on 4 vCPUs (Intel Xeon).", "r²SCAN+rVV10 single point, 162 runs: from 8 s (40 atoms, 6 k-points) to 22 s (40 atoms, 9 k-points) on 16 vCPUs (AMD EPYC), summing to 35 min.", "r²SCAN+rVV10 single point, 20 runs (24 atoms, 9 k-points): 17 to 28 s each on 4 vCPUs (AMD EPYC), summing to 7.7 min.", "r²SCAN DFPT permittivity and Born charges with their ground state (8 atoms, 72 k-points, further k-points of its own for the field's response): 24 s on 16 vCPUs (AMD EPYC).", "phono3py and FourPhonon, phonon Boltzmann transport with three-phonon scattering and randomly sampled four-phonon processes, after a fit of force constants to given forces (8 atoms, 1,210 three-phonon q-points): 2.5 min on 16 vCPUs (Intel Xeon).", "Together these used 11 vCPU-hours."]}}